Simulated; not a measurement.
{"formula": "AlRuO4", "space_group": "P2_1/c", "property": "magnetic ordering temperature, exchange couplings and magnons", "method": {"name": "r²SCAN linear response, with a classical Monte Carlo", "program": "The DFT code and UppASD 6.0.2"}, "notes": ["The spins are turned slightly, with all the electrons free to relax, and the energy is mapped on E = −Σ J e·e over pairs of unit vectors, so a positive J favours parallel spins.", "The magnons are from linear spin-wave theory without anisotropy.", "The Curie–Weiss temperature is much rougher than an ordering temperature, and can have the wrong sign where couplings compete.", "A coupling's neighbours are the number of such pairs that an atom of its first site has, on average.", "With the same couplings, quantum spins S would have mean-field and Curie–Weiss temperatures (S + 1)/S times as large as these classical ones.", "An element's sites are numbered as they come in the structure.", "The remaining notes are on the crystal's structure and ground state.", "r²SCAN can choose the wrong magnetic order, or give one to a crystal that really has none."], "caution": "The crystal's structure or ground state is in some doubt; see the notes after the results.", "structure": {"cell": {"a": 5.343, "b": 4.495, "c": 5.357, "beta": 114.05}, "sites": [["Al", "2a", 0, 0, 0], ["Ru", "2d", 0.5, 0, 0.5], ["O", "4e", 0.1496, 0.1975, 0.3456], ["O", "4e", 0.3424, 0.692, 0.6476]], "relaxed_in": "r²SCAN", "starting_structure": "a calculated one from the Alexandria database"}, "values": {"neel_temperature_K": 265, "mean_field_temperature_K": 409, "curie_weiss_temperature_K": -421, "model_keeps_the_order": true, "magnon_bandwidth_meV": 93, "fastest_magnon_speed_km_per_s": 37, "slowest_magnon_speed_km_per_s": 15, "mean_spins_with_what_they_induce_μB": {"Ru": 2.6}, "chief_couplings": [{"pair": "Ru–Ru", "distance_Å": 3.5, "neighbours": 4, "spins": "opposed", "J_meV": -24.5}, {"pair": "Ru–Ru", "distance_Å": 4.49, "neighbours": 2, "spins": "parallel", "J_meV": -2.5}, {"pair": "Ru–Ru", "distance_Å": 5.35, "neighbours": 2, "spins": "opposed", "J_meV": -3.3}, {"pair": "Ru–Ru", "distance_Å": 5.35, "neighbours": 2, "spins": "parallel", "J_meV": -1.8}, {"pair": "Ru–Ru", "distance_Å": 5.4, "neighbours": 4, "spins": "parallel", "J_meV": -0.6}, {"pair": "Ru–Ru", "distance_Å": 5.82, "neighbours": 2, "spins": "opposed", "J_meV": -1.1}, {"pair": "Ru–Ru", "distance_Å": 6.99, "neighbours": 4, "spins": "parallel", "J_meV": 2.7}, {"pair": "Ru–Ru", "distance_Å": 6.99, "neighbours": 4, "spins": "opposed", "J_meV": 0.0}]}, "ground_state": {"method": "r²SCAN", "program": "dft", "energy_above_hull_meV_per_atom": null, "magnetic_order": "antiferromagnetic"}, "notes_on_the_results": {"notes": ["In this calculation it is an insulator. The moment on O1 (0.20 μB) counts as induced, and not as a spin. Induced moments are by Hirshfeld's partitioning.", "All of one atom's couplings add up to: Ru +106 meV. In such a sum each counts as positive where it favours this order. The model fades them out between 7 and 14 Å, and each sum is of the faded ones, though the chief couplings are given whole. In the model, parallel spins lie 107 meV per spin above this order, with the structure held.", "In the model this order is stable against every small turn, so no spiral, canting or other order lies lower.", "The response is on a k-mesh of 128 points, with a smearing of 0.05 eV.", "Moments on 4d and 5d elements, here Ru, often shrink when they're turned far, which this model leaves out.", "The remaining notes are on the crystal's structure and ground state.", "Without a U, the gap in r²SCAN of a compound with moments on an open d shell can be several times too narrow.", "The ground state leaves out spin–orbit coupling, which is strong on Ru, and can change or remove the moments, and with them the order and any gap."]}, "run_times": {"this_property": ["r²SCAN single point (24 atoms, 60 k-points, spin-polarised, light settings): 4 s on 16 vCPUs (AMD EPYC).", "r²SCAN single point with exchange couplings (24 atoms, 128 k-points, spin-polarised): 4.6 min on 16 vCPUs (Intel Xeon).", "UppASD, classical Heisenberg Monte Carlo temperature scan with the model's ground state and spin waves (4 spins and 408 couplings per cell, supercells of some thousands of spins): 2.8 min on 2 vCPUs (AMD EPYC).", "Together these used 80 vCPU-minutes."]}}